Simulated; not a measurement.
{"formula": "Sr2MnCmO6", "space_group": "P2_1/c", "property": "plasma frequency and Fermi velocity", "method": {"name": "r²SCAN+U (U = 1.7 eV on Mn)", "program": "The DFT code and BoltzTraP2 26.3.1", "known_error": "In our tests on 28 metals, its plasma frequencies missed the measured ones by 13% in the median and were mostly too high, most of all in the magnets Fe and FeSn, at 1.7 and 2.6 times the measured."}, "notes": ["BoltzTraP2 interpolated the bands from 1612 irreducible k-points. The sums over the Fermi surface are at 300 K, without spin–orbit coupling. The plasma frequency is Drude's, unscreened. All electrons are taken to have one mean free path λ, which isn't calculated. Correlations that make electrons heavier are left out.", "In reality an actinide's 5f bands are much changed by spin–orbit coupling and by correlation, which are left out, so these figures are only a rough guide wherever those bands reach the Fermi level.", "These figures depend on the U, and this method can leave a real Mott insulator metallic.", "These are the figures of the magnetic order that is given, and can change much with that order.", "The remaining notes are on the crystal's structure and ground state.", "Nearly all the compounds of Cm from which the hull is built are copies of like elements' compounds, so a missing competing phase is likelier than usual.", "r²SCAN+U can choose the wrong magnetic order, or give one to a crystal that really has none."], "caution": "The crystal's structure or ground state is in some doubt; see the notes after the results.", "values": {"plasma_frequency_eV": 2.26, "rms_fermi_velocity_1e5_m_per_s": 2.9, "resistivity_times_mean_free_path_1e-16_ohm_m2": 29.5, "lowest_plasma_frequency_eV": 2.21, "highest_plasma_frequency_eV": 2.32, "resistivity_times_mean_free_path_along_best_axis_1e-16_ohm_m2": 28.6, "resistivity_times_mean_free_path_along_worst_axis_1e-16_ohm_m2": 31.7, "spin_polarisation_of_current_percent": 100}, "structure": {"cell": {"a": 5.767, "b": 5.731, "c": 9.876, "beta": 125.17}, "sites": [["Sr", "4e", 0.2419, 0.0222, 0.7478], ["Mn", "2a", 0, 0, 0], ["Cm", "2d", 0.5, 0, 0.5], ["O", "4e", 0.1726, 0.2399, 0.4659], ["O", "4e", 0.2229, 0.7096, 0.4657], ["O", "4e", 0.2987, 0.0102, 0.2341]], "relaxed_in": "r²SCAN+U (U = 1.7 eV on Mn)", "starting_structure": "a guess, made by putting other elements into another crystal's structure, with its cell estimated from like compounds, by learned potentials and a fit to DFT's volumes"}, "ground_state": {"method": "r²SCAN+U", "program": "dft", "energy_above_hull_meV_per_atom": 54, "magnetic_order": "ferromagnetic"}, "notes_on_the_results": {"notes": ["The plasma frequency is 2.32 eV along b, 2.27 at 6° from c and 2.21 at 6° from the normal to the bc plane, with a root mean square of 2.26.", "The resistivity times λ is 31.7 × 10⁻¹⁶ Ω m² at 11° from a and 28.6 across that direction, with a harmonic mean of 29.5.", "The mean plasma frequency is 2.26 eV for the majority spin and 0.00 eV for the minority spin, which add in squares. In these sums the two spins have 0.31 and 0.00 states per eV and atom. With one relaxation time, the current's spin polarisation is 100%, in favour of the majority spin.", "The remaining notes are on the crystal's structure and ground state.", "The crystal comes out as a metal with its U, which suits insulators: a U favours moments, and an order of charges or orbitals that would open a gap can be missed."]}, "run_times": {"this_property": ["r²SCAN+U single point with band energies, 11 runs (20 atoms, 336 k-points, spin-polarised): from 91 s (bands at 226 k-points) to 4.8 min (bands at 403 k-points) on 16 vCPUs, summing to 37 min.", "BoltzTraP2, band interpolation and Boltzmann transport, 4 runs (20 atoms, 6 bands): from 3 s (84 irreducible k-points) to 17 s (1,612 irreducible k-points) on 4 vCPUs (AMD EPYC), summing to 26 s.", "Together these used 9.9 vCPU-hours."]}}